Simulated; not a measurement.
{"formula": "C12H14N10O", "space_group": "P-1", "property": "refractive index and optical absorption", "method": {"name": "r²SCAN+rVV10 by independent particles, moved to HSE06's gap, without excitons, local fields, phonons or spin–orbit coupling", "program": "dft", "known_error": "In our tests on three crystals of molecules or rare-gas atoms the refractive index was 6 to 9% too high, partly because their relaxed cells are denser than the measured ones."}, "notes": ["Local fields, which are strong in a molecule or a molecular ion, would lower the index most along its bonds, and can halve the birefringence, though they hardly changed a carbonate's.", "The onsets rest on HSE06's gap, which is too narrow in such crystals, and leave out excitons, which lower a real edge and so take back much of that error, or reverse it. In our two tests, that gap lay 0.3 and 0.4 eV above the measured edge of absorption.", "Coordinates of k are in the reciprocal axes of the conventional cell.", "The remaining notes are on the crystal's structure and ground state.", "In a crystal of molecules, the gap in r²SCAN+rVV10 was typically 35 to 45% narrower than by G₀W₀ in our tests."], "structure": {"cell": {"a": 8.061, "b": 9.581, "c": 10.02, "alpha": 109.6, "beta": 95.26, "gamma": 107.19}, "sites": [["C", "2i", 0.0157, 0.3399, 0.25], ["C", "2i", 0.1463, 0.3658, 0.0647], ["C", "2i", 0.1781, 0.1879, 0.159], ["C", "2i", 0.2345, 0.143, 0.6534], ["C", "2i", 0.2545, 0.0653, 0.1603], ["C", "2i", 0.2765, 0.9683, 0.0287], ["C", "2i", 0.295, 0.1362, 0.4354], ["C", "2i", 0.2989, 0.038, 0.2861], ["C", "2i", 0.3377, 0.8454, 0.0196], ["C", "2i", 0.362, 0.9144, 0.2753], ["C", "2i", 0.3882, 0.3687, 0.6276], ["C", "2i", 0.3813, 0.8181, 0.1434], ["H", "2i", 0.0802, 0.9548, 0.6955], ["H", "2i", 0.0988, 0.6672, 0.5783], ["H", "2i", 0.0951, 0.6723, 0.3277], ["H", "2i", 0.1179, 0.8395, 0.4412], ["H", "2i", 0.1259, 0.53, 0.6495], ["H", "2i", 0.1135, 0.5009, 0.9501], ["H", "2i", 0.1788, 0.1332, 0.8441], ["H", "2i", 0.2436, 0.3872, 0.8879], ["H", "2i", 0.2442, 0.9893, 0.9319], ["H", "2i", 0.3522, 0.7724, 0.9153], ["H", "2i", 0.3992, 0.8961, 0.3732], ["H", "2i", 0.432, 0.7241, 0.1383], ["H", "2i", 0.4924, 0.5821, 0.792], ["H", "2i", 0.4785, 0.4129, 0.3778], ["O", "2i", 0.068, 0.7249, 0.4193], ["N", "2i", 0.0512, 0.4182, 0.161], ["N", "2i", 0.0774, 0.2239, 0.2535], ["N", "2i", 0.0912, 0.6254, 0.6598], ["N", "2i", 0.1605, 0.0701, 0.7362], ["N", "2i", 0.1797, 0.4313, 0.9671], ["N", "2i", 0.2143, 0.251, 0.0598], ["N", "2i", 0.2175, 0.0555, 0.5118], ["N", "2i", 0.3241, 0.2988, 0.7165], ["N", "2i", 0.3802, 0.2915, 0.4853], ["N", "2i", 0.4655, 0.526, 0.6834]], "relaxed_in": "r²SCAN+rVV10", "starting_structure": "a measured one from the Crystallography Open Database"}, "values": {"refractive_index_at_long_wavelengths": 1.8, "electronic_permittivity": 3.23, "refractive_index_at_589_nm": 1.85, "refractive_index_at_589_nm_by_polarisation": {"at 34° from a": 1.61, "at 29° from b": 1.94, "at 16° from c": 1.99}, "birefringence_at_long_wavelengths": 0.339, "birefringence_at_589_nm": 0.377, "abbe_number": 21, "onset_of_direct_absorption_at_1_per_μm_eV": 4.17, "onset_above_band_gap_eV": 0.02, "onset_of_direct_absorption_at_10_per_μm_eV": 4.33, "direct_absorption_at_589_nm_per_μm": 0, "efficiency_of_an_ideal_solar_cell_0.5_μm_thick_by_direct_absorption_percent": 0.0}, "ground_state": {"method": "r²SCAN+rVV10", "program": "dft", "energy_above_hull_meV_per_atom": 96, "magnetic_order": "none"}, "notes_on_the_results": {"notes": ["Every transition is moved up by 0.86 eV, which makes the least direct gap 4.17 eV, as in HSE06. The band gap in HSE06 is 4.15 eV, and without phonons nothing is absorbed between the two.", "The transition across r²SCAN+rVV10's least direct gap, at the zone-boundary point k = (0, 0.5, 0), is forbidden or nearly so: its Kane energy 2|p|²/m is under 0.01 eV. The first transition at that point whose mean Kane energy is 1 eV or more lies 0.76 eV higher.", "Some polarisation reaches 1 per μm at 4.17 eV, and at 4.32 eV all of them do, a spread of 0.15 eV. The first polarisation lies at 32° from b and the last at 49° from b, 76° apart.", "Up to 11 eV, the mean ε₂, smoothed by 0.1 eV, has peaks of 3.2 at 5.0 eV and 4.9 at 6.2 eV."]}, "run_times": {"this_property": ["HSE06 single point with band energies (74 atoms, 8 k-points, bands at 5 k-points): 42 s on 32 vCPUs (Intel Xeon).", "r²SCAN+rVV10 single point with independent-particle optics (74 atoms, 36 k-points, 289 bands, k·p interpolation between the k-points): 3.4 min on 16 vCPUs (Intel Xeon).", "r²SCAN+rVV10 single point with independent-particle optics (74 atoms, 36 k-points, 1 k-point for the optics, 101 empty bands): 73 s on 16 vCPUs (Intel Xeon).", "Together these used 97 vCPU-minutes."]}}